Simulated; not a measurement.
{"formula": "NiI2", "space_group": "R-3m", "property": "relaxed structure and ground state", "method": {"name": "r²SCAN+U+rVV10 (U = 2.4 eV on Ni)", "program": "dft", "spin_orbit_shift_from": {"band gap": "r²SCAN+U+rVV10+SOC", "formation energy": "r²SCAN+U+rVV10+SOC"}, "in_general": "The crystal is relaxed with density functional theory in a plane-wave PAW code, using r²SCAN+U+rVV10, with spin. That is r²SCAN, a meta-GGA functional, with the nonlocal rVV10 term for dispersion forces and Dudarev's U of 1.4 eV on Ti, 1 eV on V, 1 eV on Cr, 1.7 eV on Mn, 2.5 eV on Fe, 2.3 eV on Co, 2.4 eV on Ni, 2.7 eV on Mo and 3 eV on W. DFT starts from a learned potential's guess (PET-MAD or PET-OMat) where that lies near the starting structure, and from the starting structure too where the guess goes far. A few collinear magnetic orders are tried wherever a moment survives, and the relaxation keeps the starting symmetry unless such an order, or an order of the orbitals, lowers it. All this is at 0 K, for perfectly ordered crystals, without zero-point energy or spin–orbit coupling. Each U acts on the metal's d orbitals, made orthogonal to its neighbours' orbitals. Shinagawa et al. fitted the values to oxides' enthalpies and cathodes' voltages (2026, arXiv:2611.35542), and we refitted V's and Fe's to measured enthalpies, since theirs act on other orbitals and are too strong on these. With a U the d electrons can settle in several states. So where a magnetic ion's electrons have a choice of orbitals, or a magnet has little or no gap, the DFT code searches for the lowest state within the cell. Where its orbitals have less symmetry than the crystal, the atoms are free to follow. Bonding puts some charge into orbitals that are formally empty, most often under 0.4 of an electron for each orbital and spin, but up to about 0.75 in those that point at the anions around trivalent or tetravalent Mn or Ni. So a d shell's printed occupations add up to more than its ion's count, by about 0.3 for a divalent ion in an oxide, 1 for a trivalent one, 2 for a tetravalent one, and 2 to 4.5 where it is formally empty.", "caveats": ["The reference energies of O₂, F₂, Cl₂ and each metal with a U, and most values of U, were fitted to measured formation enthalpies, which may have included this crystal's."]}, "values": {"volume_Å3_per_atom": 29.87, "density_g_per_cm3": 5.79, "formation_energy_eV_per_atom": -0.283, "band_gap_eV": 1.63, "least_direct_gap_eV": 1.81, "formation_energy_with_spin_orbit_eV_per_atom": -0.267, "band_gap_with_spin_orbit_eV": 1.29, "magnetic_order": "antiferromagnetic", "net_spin_moment_μB_per_formula_unit": 0.0, "largest_atomic_spin_moment_μB": 1.52}, "structure": {"cell": {"a": 3.948, "c": 19.915}, "sites": [["Ni", "3a", 0, 0, 0], ["I", "6c", 0, 0, 0.2555]], "relaxed_in": "r²SCAN+U+rVV10 (U = 2.4 eV on Ni)", "starting_structure": "a calculated one from the Materials Project", "before_relaxation": {"space_group": "R-3m", "cell": {"a": 3.955, "c": 21.024}, "sites": [["Ni", "3a", 0, 0, 0], ["I", "6c", 0, 0, 0.2605]]}}, "notes_on_the_results": {"notes": ["Relaxed NiI₂: space group R-3m, 3 atoms in the primitive cell, 29.87 Å³ per atom, 5.79 g/cm³", "Neighbours: Ni has 6 I at 2.76 Å [NiI₆ octahedron]. I has 3 Ni at 2.76 Å. The shortest Ni–Ni distance is 3.95 Å.", "The strongest bonds, judged by their lengths, form layers, and the shortest contact between those is I–I at 4.21 Å.", "Formation energy: −0.283 eV per atom, from Ni's fitted energy and solid I₂ (space group Cmce).", "Magnetism: antiferromagnetic, with no net moment. Spins are parallel out to 6.84 Å, and opposed in all of the Ni–Ni pairs at 7.02 Å and in none at 7.90 Å. The spins form alternating (001) layers, 6.6 Å apart. The moments within atomic spheres, whose radii are about 0.4 of each atom's shortest bond and so grow with it, are Ni ±1.52, I ±0.15 μB.", "This is the lowest state found from seven collinear starts. On the structure relaxed from parallel spins, rougher runs with fewer k-points give the states these energies in meV per Ni, by the share of Ni–Ni pairs that are opposed: this order (none at 3.95 Å, none at 6.84 Å and all at 7.06 Å), −5.9; parallel, 0; 2/3 at 3.95 Å, 1/3 at 6.84 Å and 1/3 at 7.06 Å, +4.9; 2/3 at 3.95 Å, 1/3 at 6.84 Å and 2/3 at 7.06 Å, +7.4. With each relaxed and with the full k-points, this state lies 6.3 meV per Ni below parallel spins. The list leaves out further states, from +13.5 up.", "Occupations of the d shells' natural orbitals, out of 1 for each spin, with U = 2.4 eV on Ni: Ni, majority 1.00 × 5 and minority 0.99 × 3, 0.26 × 2.", "Band gap (r²SCAN+U+rVV10): 1.63 eV, indirect. The least direct gap is 1.81 eV. That is in the zone of the magnetic cell, which is twice as large as the crystal's primitive cell and folds its bands.", "Band gap in r²SCAN+U+rVV10, with spin–orbit coupling: 1.29 eV, against 1.63 eV without it.", "Spin moments in μB with the coupling (and without it, on the same k-mesh), given without their signs, and started from the ground state's own along c: Ni 1.51 (1.52), I 0.15 (0.15). Orbital moments aren't counted.", "In r²SCAN+U+rVV10 the coupling raises the formation energy by 0.016 eV per atom, to −0.267."]}, "run_times": {"this_calculation": ["r²SCAN+U+rVV10 single point, 11 runs: from 3 s (3 atoms, 64 k-points, light settings) to 76 s (12 atoms, 32 k-points, spin-polarised, light settings) on 4 vCPUs, summing to 3.5 min.", "r²SCAN+U+rVV10 relaxation, 2 runs (3 atoms, spin-polarised): 73 s (108 k-points, 5 steps) and 76 s (100 k-points, 11 steps) on 4 vCPUs (AMD EPYC).", "r²SCAN+U+rVV10 relaxation, 3 runs (spin-polarised): from 16 s (3 atoms, 500 k-points, 4 steps) to 59 s (6 atoms, 256 k-points, 7 steps) on 16 vCPUs, summing to 1.8 min.", "r²SCAN+U+rVV10 single point with band energies (6 atoms, 256 k-points, bands at 50 k-points, spin-polarised): 29 s on 16 vCPUs (AMD EPYC).", "r²SCAN+U+rVV10 single point with band energies (6 atoms, 256 k-points, bands at 23 k-points, spin-polarised): 52 s on 4 vCPUs (AMD EPYC).", "r²SCAN+U+rVV10+SOC single point with band energies (6 atoms, 49 k-points, bands at 13 k-points): 2.2 min on 4 vCPUs (AMD EPYC).", "r²SCAN+U+rVV10+SOC single point with band energies (6 atoms, 49 k-points, with a search for the band edges over many further k-points): 2.6 min on 16 vCPUs (AMD EPYC).", "Together these used 1.9 vCPU-hours."]}}